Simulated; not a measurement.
{"formula": "TlHoGeBr6", "space_group": "P312", "property": "relaxed structure and formation energy", "method": {"name": "r²SCAN+rVV10", "program": "our DFT code"}, "notes": ["A learned potential took the relaxation's first steps, and DFT finished it. No distortion of lower symmetry was looked for, except any that an order of spins or orbitals brings, so the crystal may be unstable against one.", "The values with spin–orbit coupling rest on a further run, with no atom moved. All the others leave it out. In our tests on six compounds, our DFT code and VASP differed by 0.01 eV per atom on average in the coupling's effect on the formation energy.", "The hull is built from a list of measured and predicted phases of these elements, in the same method. Most of those were relaxed by a learned potential and then loosely by DFT, which in a few left the potential's cell as it was.", "Our list of phases has no other structure of this formula, so none was compared.", "Ho is calculated as trivalent, with its 4f electrons held in the core, so their moment and levels are left out. Its PAW file is pslibrary's, regenerated with an added f projector that was set by agreement with VASP.", "Holding 4f in the core leaves false steps in formation energy from one lanthanide to the next. The energy above the hull mostly cancels these steps. A frozen 4f shell overstates the lanthanides' contraction. In our r²SCAN tests against measured cells, insulators' volumes were typically 2% too large with Pr or Nd and 1 to 2% too small with Dy to Tm, against 0.5% too large with Y, La or Lu.", "The gap in r²SCAN+rVV10 is usually too narrow, but the 4f levels that are left out, above all Pr's and Tb's, can really lie inside a wide gap, and make the real one narrower still.", "With spin–orbit coupling a gap in r²SCAN+rVV10 is usually too narrow, so it needn't be nearer the real one than the gap without.", "Its values with spin–orbit coupling are our DFT code's without it, plus the changes that VASP finds in r²SCAN, since our DFT code can't add it with our PAW files that hold 4f electrons in the core."], "structure": {"cell": {"a": 7.21, "c": 6.89}, "sites": [["Tl", "1a", 0, 0, 0], ["Ho", "1d", "1/3", "2/3", 0.5], ["Ge", "1f", "2/3", "1/3", 0.5], ["Br", "6l", 0.0018, 0.3734, 0.2666]], "relaxed_in": "r²SCAN+rVV10", "before_relaxation": {"source": "a calculated one from the Alexandria database", "space_group": "P312", "cell": {"a": 7.297, "c": 7.298}, "sites": [["Tl", "1a", 0, 0, 0], ["Ho", "1d", "1/3", "2/3", 0.5], ["Ge", "1f", "2/3", "1/3", 0.5], ["Br", "6l", 0.003, 0.37, 0.2799]]}}, "values": {"formation_energy_eV_per_atom": -1.335, "energy_above_hull_meV_per_atom": 28, "band_gap_eV": 3.45, "gap_is_direct": false, "least_direct_gap_eV": 3.68, "density_g_per_cm3": 4.93, "volume_Å3_per_atom": 34.46, "magnetic_order_without_4f_moments": "none", "formation_energy_with_spin_orbit_eV_per_atom": -1.314, "band_gap_with_spin_orbit_eV": 3.28, "least_direct_gap_with_spin_orbit_eV": 3.44, "dimensions_of_bonding": 3, "is_polar": false, "nearest_neighbours_Å": {"Ho–Br": 2.78, "Ge–Br": 2.79, "Tl–Br": 3.25}, "neighbours": {"Tl": "6 Br at 3.25 Å [TlBr₆ octahedron]", "Ho": "6 Br at 2.78 Å [HoBr₆ octahedron, angles 84 to 98°]", "Ge": "6 Br at 2.79 Å [GeBr₆ octahedron, angles 83 to 98°]", "Br": "1 Ho at 2.78 Å, 1 Ge at 2.79 Å and 1 Tl at 3.25 Å"}, "lowest_mixture_of_other_formulas": [{"formula": "TlGeBr3", "space_group": "P2_12_12_1", "share_of_atoms": 0.556, "formation_energy_eV_per_atom": -0.75, "structure_is_by_analogy": true}, {"formula": "HoBr3", "space_group": "C2/m", "share_of_atoms": 0.444, "formation_energy_eV_per_atom": -2.129, "structure_is_by_analogy": true}], "energy_above_that_mixture_meV_per_atom": 28}, "notes_on_the_results": {"notes": ["Through its 6 Br, Tl shares corners with 6 Ho and 6 Ge. Through its 6 Br, Ho shares edges with 3 Ge, and corners with 6 Tl. Through its 6 Br, Ge shares edges with 3 Ho, and corners with 6 Tl.", "The formation energy is relative to hcp Tl, hcp Ho (taken without spin, though weak 5d moments would lower that metal by about 20 meV per atom in r²SCAN with 4f frozen), diamond Ge and solid Br₂.", "No moments survive from a start with parallel spins.", "The band gap is indirect, from Γ to a point near k = (0.47, −0.22, 0.21). The least direct gap lies at a point near k = (0.54, −0.26, 0.18). Here k is in the reciprocal axes of the conventional cell.", "In VASP's r²SCAN, the gap with spin–orbit coupling is 3.32 eV, against 3.48 eV without it. Its band edges weren't searched for again with spin–orbit coupling, so its gap with that may be too wide."], "on_the_method": {"known_error": "On compounds with a large volume per atom in our tests, it missed measured formation enthalpies by 0.06 eV per atom and volumes by 1.7% on average. Its competing phases and elements may have used any of our builds. Put on one zero, their energies agreed within 0.13 meV per atom in nine of ten, but about one magnetic run in fifty ended in another state."}}, "run_times": {"relaxation_and_ground_state": ["The learned potential PET-OMat, first guess at the structure, which DFT may not use (9 atoms): 8 s on 4 vCPUs (AMD EPYC).", "Our DFT code, r²SCAN+rVV10 single point (9 atoms, 4×4×4 k-mesh, spin-polarised): 38 s on 4 vCPUs (Intel Xeon).", "Our DFT code, r²SCAN+rVV10 relaxation, 2 runs (9 atoms): 8 s (150 k-points, 2 steps) and 13 s (4×4×4 k-mesh, 7 steps) on 16 vCPUs (Intel Xeon).", "Our DFT code, r²SCAN+rVV10 single point with band energies, 4 runs (9 atoms, 4×4×4 k-mesh): from 11 s (bands at 10 k-points) to 17 s (bands at 42 k-points) on 4 vCPUs (Intel Xeon), summing to 60 s."]}}